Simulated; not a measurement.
{"formula": "NaFe(TeO3)2", "space_group": "Pbca", "property": "orbital make-up of the electronic states", "method": {"name": "r²SCAN+U (U = 2.5 eV on Fe), with Löwdin's projections of the states", "program": "our DFT code", "known_error": "In our tests on eleven compounds of Cr to Ni, VASP's U, which acts on other orbitals than our DFT code's, gave the d states 1 to 9 points more of the valence edge, in one made the lowest empty state another band's, and moved the d states' centre up by up to 0.4 eV and the anion's p down by up to 0.6 in the five where those were compared, while another choice of orbitals often changes a share by 10 to 60% of itself."}, "notes": ["Our DFT code projects the states on free atoms' orbitals, made orthogonal by Löwdin's method, and our own script averages over energy, so counts and shares are approximate.", "A shell's centre is the mean energy of the middle 80% of its filled states, over all its element's atoms, and its marks are the means around their 10% and 90% points. Its count includes its share of the bonds, so a formally empty shell has one too.", "What a shell has below the lowest energy that is counted, as in the 2s bands of N, O and F, is left out, so its count can be short.", "Energies are from the valence-band top, and states are counted down to −12 eV, or −17 for Te 5s. A shell may have gaps between its marks, so its centre is a mean and needn't be a level. Weight in a distant band can pull a mark far out, and the centre too.", "The U lowers the filled states of the shell that it acts on and raises the empty ones, so these figures depend on its size.", "The shares of the highest filled and the lowest empty state are means over any states that are degenerate with them. Those within 0.3 eV can differ, since a flatter band nearby can outweigh that state.", "The rest of the states lies in shells that aren't named, such as most elements' outer s, or in no orbital, as between the atoms. Most metals' empty p shells aren't projected on, so their neighbours' counts and shares take in part of that weight.", "These states are calculated without spin–orbit coupling, which would split Te 5p.", "The remaining notes are on the crystal's structure and ground state.", "In our tests on oxides, the gap in r²SCAN with a U missed measured ones by 0.5 eV on average, and was about as often too wide as too narrow.", "r²SCAN+U can choose the wrong magnetic order, or give one to a crystal that really has none."], "values": {"filled_shells": {"Fe 3d": {"electrons_per_atom": 5.6, "centre_eV": -5.86, "lower_mark_eV": -7.0, "upper_mark_eV": -1.9}, "Te 5s": {"electrons_per_atom": 1.3, "centre_eV": -8.07, "lower_mark_eV": -10.3, "upper_mark_eV": -0.7}, "Te 5p": {"electrons_per_atom": 1.9, "centre_eV": -4.21, "lower_mark_eV": -6.4, "upper_mark_eV": -1.1}, "O 2p": {"electrons_per_atom": 5.1, "centre_eV": -2.7, "lower_mark_eV": -6.1, "upper_mark_eV": -0.8}}, "shares_within_0.3_eV_of_the_valence_band_top_percent": {"O 2p": 69, "Te 5p": 12, "Te 5s": 11, "Fe 3d": 5, "the rest": 3}, "shares_within_0.3_eV_of_the_conduction_band_bottom_percent": {"Fe 3d": 88, "O 2p": 7, "Te 5p": 3, "the rest": 2}, "shares_of_the_highest_filled_state_percent": {"O 2p": 65, "Te 5s": 12, "Te 5p": 12, "Fe 3d": 8, "the rest": 3}, "shares_of_the_lowest_empty_state_percent": {"Fe 3d": 85, "Te 5p": 7, "O 2p": 5, "the rest": 2}}, "structure": {"cell": {"a": 7.862, "b": 13.472, "c": 10.488}, "sites": [["Na", "8c", 0.167, 0.1397, 0.2415], ["Fe", "8c", 0.1956, 0.0204, 0.5001], ["Te", "8c", 0.0475, 0.0763, 0.7868], ["Te", "8c", 0.0813, 0.7338, 0.9925], ["O", "8c", 0.0021, 0.5117, 0.8707], ["O", "8c", 0.0682, 0.7333, 0.8156], ["O", "8c", 0.1247, 0.1642, 0.4683], ["O", "8c", 0.1302, 0.54, 0.3701], ["O", "8c", 0.1794, 0.5512, 0.658], ["O", "8c", 0.2361, 0.6281, 0.022]], "relaxed_in": "r²SCAN+U (U = 2.5 eV on Fe)", "starting_structure": "a measured one from the Crystallography Open Database"}, "ground_state": {"method": "r²SCAN+U", "program": "our DFT code", "energy_above_hull_meV_per_atom": 0, "magnetic_order": "antiferromagnetic"}, "run_times": {"this_property": ["Our DFT code, r²SCAN+U single point with density of states (80 atoms, 36 k-points, 210-point k-mesh for the density of states, spin-polarised): 44 min on 16 vCPUs (Intel Xeon)."]}}